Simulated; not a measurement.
{"formula": "Ru3Sn7", "space_group": "Im-3m", "property": "phonon spectrum", "method": {"name": "harmonic phonons by finite displacements in r²SCAN", "program": "The DFT code for the forces and phonopy 4.13 for the interpolation, with our own scripts for the force constants and sums", "known_error": "In our tests on crystals that r²SCAN makes metals without moments, the entropy at 298 K was typically 2% from the measured one and at worst 13% too low (13 crystals), the highest optical frequency at Γ, without any longitudinal shift, typically 4% and at worst 14% (14), and the zone's boundary wasn't tested."}, "notes": ["The force constants are from frozen waves at 3 distinct wavevectors, on a superlattice that is at least 16 Å across.", "The electrons are smeared by 0.15 eV, which weakens any anomaly that comes from the Fermi surface.", "The sums over the modes are given whether or not the crystal survives to each temperature, and leave out anharmonicity, thermal expansion and the electrons' part.", "The k-points can move a metal's low modes far: in our tests a denser mesh raised one by half in one metal, and made a large imaginary one real in another.", "An instability that the Fermi surface causes between the calculated wavevectors could be missed, as could a weak one to a uniform strain.", "The Debye temperature is that of a Debye spectrum with the same mean frequency, and can lie far from the usual one, which rests on the sound waves.", "The dispersion's lines are in the reciprocal axes of the conventional cell, and run from Γ up to the wave that doubles the primitive cell. A point with * is interpolated, which is least sure for the lowest branches, and can make a real mode imaginary.", "The values leave out spin–orbit coupling."], "structure": {"cell": {"a": 9.397}, "sites": [["Ru", "12e", 0.345, 0, 0], ["Sn", "12d", 0.25, 0, 0.5], ["Sn", "16f", 0.1606, 0.1606, 0.1606]], "relaxed_in": "r²SCAN", "starting_structure": "a measured one from the Crystallography Open Database"}, "values": {"has_imaginary_modes": false, "highest_frequency_cm-1": 234, "optical_frequencies_at_gamma_cm-1": [51, 80, 80, 80, 86, 86, 86, 86, 86, 86, 103, 103, 103, 105, 105, 105, 107, 107, 118, 118, 118, 120, 120, 125, 125, 125, 128, 141, 141, 141, 144, 144, 144, 156, 156, 156, 171, 171, 175, 175, 175, 178, 178, 178, 192, 192, 192, 194, 196, 196, 196, 204, 204, 204, 225, 234, 234], "frequencies_at_zone_boundary_cm-1": {"N": [47, 54, 59, 65, 70, 72, 75, 78, 83, 86, 87, 88, 88, 92, 93, 93, 94, 95, 97, 99, 101, 110, 112, 115, 115, 116, 126, 127, 128, 128, 135, 138, 142, 144, 145, 148, 157, 158, 158, 165, 172, 174, 175, 176, 178, 181, 187, 188, 188, 189, 194, 194, 198, 198, 202, 204, 208, 227, 231, 231], "H": [65, 65, 65, 70, 70, 70, 71, 71, 71, 74, 74, 74, 79, 79, 79, 96, 96, 104, 104, 104, 104, 104, 104, 116, 116, 116, 118, 118, 126, 136, 140, 140, 140, 158, 159, 159, 159, 161, 161, 161, 164, 164, 176, 176, 176, 178, 178, 178, 182, 182, 182, 198, 198, 198, 205, 205, 205, 231, 231, 234]}, "dispersion_cm-1": {"(ζ, 0, 0)": {"ζ = 0": [0, 0, 0, 51, 80, 80, 80, 85, 85, 85, 86, 86, 86, 103, 103, 103, 105, 105, 105, 107, 107, 119, 119, 119, 120, 120, 125, 125, 125, 128, 141, 141, 141, 144, 144, 144, 156, 156, 156, 171, 171, 175, 175, 175, 178, 178, 178, 192, 192, 192, 194, 196, 196, 196, 204, 204, 204, 225, 234, 234], "ζ = 1/2*": [36, 36, 59, 75, 75, 78, 78, 79, 80, 80, 81, 84, 84, 87, 95, 95, 96, 99, 99, 101, 106, 110, 112, 112, 120, 122, 122, 124, 125, 132, 142, 142, 146, 146, 146, 147, 150, 158, 162, 162, 170, 172, 172, 179, 181, 181, 183, 184, 189, 189, 190, 195, 195, 201, 201, 205, 205, 227, 232, 233], "ζ = 1": [65, 65, 65, 70, 70, 70, 71, 71, 71, 74, 74, 74, 79, 79, 79, 96, 96, 104, 104, 104, 104, 104, 104, 116, 116, 116, 118, 118, 126, 136, 140, 140, 140, 158, 159, 159, 159, 161, 161, 161, 164, 164, 176, 176, 176, 178, 178, 178, 182, 182, 182, 198, 198, 198, 205, 205, 205, 231, 231, 234]}, "(ζ, ζ, 0)": {"ζ = 0": [0, 0, 0, 51, 80, 80, 80, 85, 85, 85, 86, 86, 86, 103, 103, 103, 105, 105, 105, 107, 107, 119, 119, 119, 120, 120, 125, 125, 125, 128, 141, 141, 141, 144, 144, 144, 156, 156, 156, 171, 171, 175, 175, 175, 178, 178, 178, 192, 192, 192, 194, 196, 196, 196, 204, 204, 204, 225, 234, 234], "ζ = 1/4*": [25, 32, 54, 56, 76, 76, 77, 82, 82, 84, 84, 87, 90, 95, 97, 98, 98, 99, 100, 105, 108, 113, 116, 116, 116, 124, 125, 127, 128, 128, 139, 139, 141, 144, 144, 145, 156, 157, 157, 165, 170, 173, 175, 178, 179, 180, 188, 189, 190, 190, 191, 195, 196, 198, 201, 204, 206, 226, 232, 232], "ζ = 1/2": [47, 54, 59, 65, 70, 72, 75, 78, 83, 86, 87, 88, 88, 92, 93, 93, 94, 95, 97, 99, 101, 110, 112, 115, 115, 116, 126, 127, 128, 128, 135, 138, 142, 144, 145, 148, 157, 158, 158, 165, 172, 174, 175, 176, 178, 181, 187, 188, 188, 189, 194, 194, 198, 198, 202, 204, 208, 227, 231, 231]}, "(ζ, ζ, ζ)": {"ζ = 0": [0, 0, 0, 51, 80, 80, 80, 85, 85, 85, 86, 86, 86, 103, 103, 103, 105, 105, 105, 107, 107, 119, 119, 119, 120, 120, 125, 125, 125, 128, 141, 141, 141, 144, 144, 144, 156, 156, 156, 171, 171, 175, 175, 175, 178, 178, 178, 192, 192, 192, 194, 196, 196, 196, 204, 204, 204, 225, 234, 234], "ζ = 1/2*": [61, 61, 61, 69, 69, 69, 69, 69, 71, 86, 87, 87, 87, 90, 90, 98, 98, 98, 104, 104, 106, 106, 106, 113, 125, 125, 125, 130, 130, 130, 136, 136, 137, 137, 137, 143, 143, 143, 167, 171, 171, 171, 179, 179, 179, 186, 186, 186, 189, 194, 194, 198, 198, 198, 205, 205, 205, 229, 229, 229], "ζ = 1": [65, 65, 65, 70, 70, 70, 71, 71, 71, 74, 74, 74, 79, 79, 79, 96, 96, 104, 104, 104, 104, 104, 104, 116, 116, 116, 118, 118, 126, 136, 140, 140, 140, 158, 159, 159, 159, 161, 161, 161, 164, 164, 176, 176, 176, 178, 178, 178, 182, 182, 182, 198, 198, 198, 205, 205, 205, 231, 231, 234]}}, "density_of_states": {"bin_width_cm-1": 20, "percent_of_modes": [0, 1, 3, 10, 17, 12, 10, 12, 10, 15, 5, 5]}, "mean_frequency_cm-1": 136, "mean_frequency_by_element_cm-1": {"Ru": 171, "Sn": 121}, "debye_temperature_of_the_mean_frequency_K": 261, "widest_gap_cm-1": 17, "branch_groups": [{"branches": 57, "range_cm-1": [0, 208], "kinetic_energy_percent": {"Sn": 72, "Ru": 28}}, {"branches": 3, "range_cm-1": [225, 234], "kinetic_energy_percent": {"Ru": 77, "Sn": 23}}], "zero_point_energy_meV_per_atom": 25.3, "vibrational_free_energy_meV_per_atom": {"50 K": 25, "100 K": 20, "200 K": -3, "298 K": -37, "600 K": -185, "1000 K": -441}, "vibrational_entropy_J_per_K_mol_atoms": {"50 K": 4.4, "100 K": 14.0, "200 K": 28.5, "298 K": 37.9, "600 K": 54.9, "1000 K": 67.6}, "isochoric_heat_capacity_J_per_K_mol_atoms": {"50 K": 9.2, "100 K": 18.1, "200 K": 22.8, "298 K": 24.0, "600 K": 24.7, "1000 K": 24.9}, "isochoric_specific_heat_at_298_K_J_per_g_K": 0.211, "mean_on_site_force_constant_N_per_m": {"Ru": 187, "Sn": 116}, "rms_displacement_along_one_axis_at_298_K_Å": {"Ru": 0.068, "Sn": 0.084}, "rms_displacement_along_one_axis_at_0_K_Å": {"Ru": 0.034, "Sn": 0.037}}, "ground_state": {"method": "r²SCAN", "program": "dft", "energy_above_hull_meV_per_atom": 0, "magnetic_order": "none"}, "notes_on_the_results": {"notes": ["The zone's boundary is listed only where a wave doubles the cell. The softest mode there has 81% of its kinetic energy on Sn and 19% on Ru, and moves the atoms mostly across the wavevector. Sn moves furthest."]}, "run_times": {"this_property": ["r²SCAN single point (20 atoms, 6×6×6 k-mesh): 35 s on 4 vCPUs (AMD EPYC).", "r²SCAN single point, 17 runs: from 41 s (20 atoms, 6×6×6 k-mesh) to 2.9 min (40 atoms, 108 k-points) on 16 vCPUs (AMD EPYC), summing to 34 min.", "phonopy, phonon spectrum and thermal properties from given force constants (20 atoms): 2 s on 4 vCPUs (AMD EPYC).", "phonopy, phonon density of states from given force constants (20 atoms): 2 s on 4 vCPUs (AMD EPYC).", "phonopy, phonon dispersion from given force constants (20 atoms): 2 s on 4 vCPUs (AMD EPYC).", "Together these used 9.1 vCPU-hours."]}}